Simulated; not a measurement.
{"formula": "As2O5", "space_group": "P4_12_12", "property": "relaxed structure and ground state", "method": {"name": "PBEsol", "program": "dft", "in_general": "The crystal is relaxed with density functional theory in a plane-wave PAW code, using PBEsol, a GGA functional, with spin. DFT starts from a learned potential's guess (PET-MAD or PET-OMat) where that lies near the starting structure, and from the starting structure too where the guess goes far. A few collinear magnetic orders are tried wherever a moment survives, and the relaxation keeps the starting symmetry unless such an order lowers it. All this is at 0 K, for perfectly ordered crystals, without zero-point energy, spin–orbit coupling, a Hubbard U or long-range dispersion forces."}, "values": {"volume_Å3_per_atom": 12.38, "density_g_per_cm3": 4.4, "formation_energy_eV_per_atom": -1.165, "band_gap_eV": 1.73, "least_direct_gap_eV": 1.73, "magnetic_order": "none"}, "structure": {"cell": {"a": 8.645, "c": 4.638}, "sites": [["As", "4a", 0.0976, 0.0976, 0], ["As", "4a", 0.7157, 0.7157, 0], ["O", "4a", 0.4426, 0.4426, 0], ["O", "8b", 0.0232, 0.7543, 0.677], ["O", "8b", 0.1544, 0.2659, 0.7703]], "relaxed_in": "PBEsol", "starting_structure": "a measured one from the Crystallography Open Database", "before_relaxation": {"space_group": "P2_12_12_1", "cell": {"a": 4.626, "b": 8.45, "c": 8.646}, "sites": [["As", "4a", 0.116, 0.0326, 0.2836], ["As", "4a", 0.1216, 0.6525, 0.9015], ["O", "4a", 0.05, 0.0061, 0.4743], ["O", "4a", 0.0951, 0.3166, 0.5403], ["O", "4a", 0.1329, 0.1061, 0.7547], ["O", "4a", 0.1683, 0.5155, 0.3324], ["O", "4a", 0.2112, 0.2257, 0.251]]}}, "measured": ["Measured at an unlisted temperature, in space group P2_12_12_1: a = 4.626 Å, b = 8.450 Å and c = 8.646 Å (Jansen, Angewandte Chemie, 1977; COD 9012846). The relaxed volume is 2.6% larger. The relaxed crystal is more symmetric than the measured one: its cell's shape differs by strains of up to 1.4%, and its atoms are displaced by up to 0.22 Å."], "notes_on_the_results": {"notes": ["Relaxed As₂O₅: space group P4_12_12, 28 atoms in the primitive cell, 12.38 Å³ per atom, 4.40 g/cm³", "The crystal began in space group P2_12_12_1 with 28 atoms in the primitive cell, and ended within 0.03 Å of this higher symmetry.", "Neighbours: As1 has 6 O (2 at 1.81, 2 at 1.84 and 2 at 1.87 Å) [AsO₆ octahedron, angles 82 to 97°]. As2 has 4 O (2 at 1.69 and 2 at 1.72 Å) [AsO₄ tetrahedron, angles 98 to 119°]. O1 has 2 As at 1.81 Å (134° apart). O2 has 2 As at 1.72 and 1.84 Å (122° apart). O3 has 2 As at 1.69 and 1.87 Å (132° apart).", "Formation energy: −1.165 eV per atom, from grey As (space group R-3m) and O₂ molecules.", "Magnetism: no moments survive from a start with parallel spins.", "Band gap (PBEsol): 1.73 eV, direct, at Γ."]}, "run_times": {"this_calculation": ["PBEsol single point (28 atoms, 45 k-points, spin-polarised): 56 s on 4 vCPUs (AMD EPYC).", "PBEsol relaxation, 2 runs (28 atoms): 9 s (108 k-points, 2 steps) and 12 s (45 k-points, 10 steps) on 16 vCPUs (AMD EPYC).", "PBEsol relaxation (28 atoms, 24 k-points, 10 steps): 76 s on 4 vCPUs (AMD EPYC).", "PBEsol single point with band energies (28 atoms, 24 k-points, bands at 52 k-points): 9 s on 16 vCPUs (AMD EPYC).", "PBEsol single point with band energies (28 atoms, 24 k-points, bands at 4 k-points): 25 s on 4 vCPUs (AMD EPYC).", "Together these used 18 vCPU-minutes."]}}